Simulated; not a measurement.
{"formula": "La6C2N", "space_group": "C2/m", "property": "magnetic moments under pressure", "method": {"name": "r²SCAN+rVV10, from cells of slightly less and more volume with the shape and atoms relaxed, at 0 K", "program": "dft", "known_error": "In our tests of r²SCAN on three strongly magnetic metals, the net moment's fall with pressure was within 12% of the measured one in two of them, but three times too small in YFe₂, and in 29 crystals whose d ln m/d ln V was 1 or more, another meta-GGA found no magnetic order in half, and typically differed by a factor of two in the rest."}, "notes": ["Its molecules, chains or layers are only weakly bound to one another, so the modulus, and any slope per GPa, is rough."], "caution": "Some of these results are doubtful; see the notes after them.", "values": {"log_moment_slope_with_log_volume": null, "hydrostatic_bulk_modulus_GPa": 35.5}, "structure": {"cell": {"a": 18.293, "b": 3.713, "c": 7.639, "beta": 110.73}, "sites": [["La", "4i", 0.1463, 0, 0.0858], ["La", "4i", 0.183, 0, 0.5809], ["La", "4i", 0.4856, 0, 0.7586], ["C", "4i", 0.336, 0, 0.6672], ["N", "2a", 0, 0, 0]], "relaxed_in": "r²SCAN+rVV10", "starting_structure": "a calculated one from the Alexandria database"}, "ground_state": {"method": "r²SCAN+rVV10", "program": "dft", "energy_above_hull_meV_per_atom": 3, "magnetic_order": "ferromagnetic", "kind_of_order_is_decided_in_this_method": false}, "notes_on_the_results": {"notes": ["With 2% less and more volume (steps of 0.02 in ln V), and the shape and atoms relaxed, in the same magnetic order, the pressure changes by +0.70 and −0.72 GPa, which is a bulk modulus of 35.5 GPa. Each 1% of volume changes a by −0.17%, b by 0.27% and c by 0.91%, and the angles too.", "The integral of the spin density's size, which is 0.20 μB per atom, changes by −10.18% when squeezed and by +5.67% when stretched. Those make no single slope, as where the spin state changes. The squeezed side alone gives a d ln m/d ln V of 5.09 and the stretched side 2.84, and neither counts as a result.", "The remaining notes are on the crystal's structure and ground state.", "The magnetic order is undecided, since a rougher run with opposed spins, which are slight within the atomic spheres, ended near or below parallel spins and wasn't followed up. DFT often gives a metal weak moments that the real one lacks, so this one's may not be real."]}, "run_times": {"this_property": ["r²SCAN+rVV10 relaxation in a fixed cell, 9 runs (9 atoms, 405 k-points, spin-polarised): from 59 s (2 steps) to 1.8 min (3 steps) on 16 vCPUs (AMD EPYC), summing to 12 min."]}}